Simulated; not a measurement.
{"formula": "SrAg2ScF8", "space_group": "P-1", "property": "electronic permittivity and Born charges", "method": {"name": "HSE06 perturbation theory, with the ions held, on the structure from r²SCAN, in its magnetic order", "program": "dft", "known_error": "In our tests of HSE06 on 15 magnetic insulators, beside four in which it gave no value or didn't finish, the electronic permittivity was typically 6% from the measured one, and no crystal's mean error was much over 10%, except in two compounds of Eu, whose values were 20 and 51% too high, but no tested crystal had a moment on a 4d or 5d metal."}, "notes": ["The indices and the reflectance, at normal incidence, hold well below the gap and above the vibrations, and the polarisability is by Clausius and Mossotti's relation. A single permittivity is a mean over directions, and the single index and the reflectance follow from the mean electronic permittivity. The principal indices are listed lowest first, and the birefringence is their spread.", "Tensors have x along a and y in the plane of a and b, and a Born tensor is that of the atom at its site's listed position, with a row for each direction of the field. An element's sites are numbered in the structure's order.", "The remaining notes are on the crystal's structure and ground state.", "r²SCAN can choose the wrong magnetic order, or give one to a crystal that really has none."], "caution": "Some of these results are doubtful; see the notes after them.", "structure": {"cell": {"a": 4.282, "b": 5.443, "c": 7.325, "alpha": 91.36, "beta": 89.89, "gamma": 95.05}, "sites": [["Ag", "2i", 0.4892, 0.4977, 0.744], ["Sr", "1a", 0, 0, 0], ["Sc", "1b", 0, 0, 0.5], ["F", "2i", 0.0722, 0.7738, 0.2818], ["F", "2i", 0.0707, 0.7727, 0.7096], ["F", "2i", 0.4171, 0.2258, 0.5052], ["F", "2i", 0.4967, 0.2609, 0.0057]], "relaxed_in": "r²SCAN", "starting_structure": "a calculated one from the Alexandria database"}, "values": {"electronic_permittivity": 4.59, "refractive_index": 2.14, "principal_refractive_indices": [1.529, 1.615, 2.969], "birefringence": 1.44, "reflectance_below_the_gap": 0.132, "electronic_polarisability_Å3_per_formula_unit": 22.1, "electronic_permittivity_tensor": [[2.35, 0.02, 0.22], [0.02, 2.61, -0.06], [0.22, -0.06, 8.8]], "born_charges_e": [{"site": "Ag", "mean": 1.69, "tensor": [[1.61, -0.09, 0], [-0.14, 1.87, 0.12], [0.2, 0.04, 1.58]]}, {"site": "Sr", "mean": 2.04, "tensor": [[2.42, 0.01, -0.08], [0.12, 2.5, 0.04], [-0.04, -0.23, 1.2]]}, {"site": "Sc", "mean": 4.64, "tensor": [[3.43, 0.21, 0.18], [0.42, 3.97, -0.1], [0.49, 0.47, 6.52]]}, {"site": "F1", "mean": -1.39, "tensor": [[-1.1, 0.14, 0.06], [0.14, -1.2, -0.28], [0.19, -1.06, -1.87]]}, {"site": "F2", "mean": -1.47, "tensor": [[-1.13, 0.28, -0.12], [0.2, -1.3, 0.34], [-0.39, 1.17, -1.97]]}, {"site": "F3", "mean": -2.37, "tensor": [[-1.29, -0.47, -0.13], [-0.41, -1.33, -0.02], [-0.24, -0.81, -4.5]]}, {"site": "F4", "mean": 0.2, "tensor": [[-1.02, 0.03, 0.13], [-0.06, -1.27, -0.13], [0.02, 0.54, 2.9]]}]}, "ground_state": {"method": "r²SCAN", "program": "dft", "energy_above_hull_meV_per_atom": 63, "magnetic_order": "antiferromagnetic", "kind_of_order_is_decided_in_this_method": false}, "notes_on_the_results": {"notes": ["Those differ slightly, which adds to the error of any difference between the runs, and can by itself fail a check.", "The field's first k-mesh was too coarse, so HSE06's response is from a finer one.", "Where the gap without exact exchange is narrow or closed, as it is here, HSE06's electronic permittivity can be far off.", "The structure's stability wasn't tested in HSE06. In PBEsol+U a vibration at Γ is imaginary, at 346i cm⁻¹.", "The remaining notes are on the crystal's structure and ground state.", "The magnetic order is undecided, since the lowest states are too close to rank with confidence.", "The gap depends on the order: in r²SCAN and on the same k-points, another state, with a net moment of 1.0 μB per formula unit, has a gap that is 0.11 eV narrower.", "Without a U, the gap in r²SCAN of a compound with moments on an open d shell can be several times too narrow."]}, "run_times": {"this_property": ["HSE06 single point (24 atoms, 24 k-points, spin-polarised): 2.0 min on 16 vCPUs (Intel Xeon).", "HSE06 DFPT permittivity and Born charges with their ground state (24 atoms, 24 k-points, spin-polarised): 73 min on 32 vCPUs (Intel Xeon).", "PBEsol+U single point, 3 runs (24 atoms, spin-polarised): from 16 s (32 k-points) to 55 s (120 k-points) on 16 vCPUs (Intel Xeon), summing to 92 s.", "PBEsol+U single point, 2 runs (24 atoms, 16 k-points, spin-polarised, light settings): 19 to 23 s each on 4 vCPUs (Intel Xeon).", "PBEsol+U search for the lowest filling of the orbitals, 2 runs (24 atoms, 8 k-points, spin-polarised, light settings): 17 to 24 s each on 4 vCPUs (Intel Xeon).", "PBEsol+U single point with band energies, 2 runs (24 atoms, 120 k-points, spin-polarised): 42 s (bands at 31 k-points) and 1.8 min (bands at 210 k-points) on 16 vCPUs (Intel Xeon).", "HSE06 DFPT permittivity and Born charges with their ground state (24 atoms, 96 k-points, further k-points of its own for the field's response, spin-polarised): 5.0 h on 32 vCPUs (Intel Xeon).", "Together these used 201 vCPU-hours."]}}